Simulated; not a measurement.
{"formula": "TiFe6Ga6", "space_group": "Immm", "property": "Bader charges", "method": {"name": "r²SCAN, with Bader's analysis of the density", "program": "our DFT code", "known_error": "In our tests on over 100 crystals, our DFT code's and VASP's mean charges of an element differed by 0.01 e in the median, and by about 0.3 e at most, in perchlorates, where our DFT code's match a calculation with all the electrons."}, "notes": ["Sites are numbered by element in the order of the structure's list, and are given only where an element's atoms differ by 0.05 e or more.", "A Bader charge is not an oxidation state: in a salt it's usually smaller, and in an alloy it also counts how the atoms share the space.", "Our own script averages the atoms' charges, and gives any maximum of the density on a bond between two like atoms of a non-metal or metalloid to those atoms.", "Electrons between the atoms, as in an electride, count as an atom's unless the density has a maximum there.", "The remaining notes are on the crystal's structure and ground state.", "r²SCAN can give a metal moments that are too large, or that the real one lacks, and can choose the wrong order."], "structure": {"cell": {"a": 4.955, "b": 8.415, "c": 8.537}, "sites": [["Ti", "2a", 0, 0, 0], ["Fe", "4h", 0, 0.2555, 0.5], ["Fe", "8k", 0.25, 0.25, 0.25], ["Ga", "4g", 0, 0.3203, 0], ["Ga", "4i", 0, 0, 0.3378], ["Ga", "4j", 0.5, 0, 0.172]], "relaxed_in": "r²SCAN", "starting_structure": "a calculated one, made by putting other elements into a structure from the Materials Project or the Crystallography Open Database and relaxing it with the learned potential PET-OMat"}, "values": {"mean_charges_e": {"Ti": 1.34, "Fe": -0.06, "Ga": -0.17}, "charges_of_unlike_sites_e": {"Ga1": -0.16, "Ga2": -0.08, "Ga3": -0.26}, "mean_basin_volumes_Å3": {"Ti": 11.5, "Fe": 12.3, "Ga": 15.5}}, "ground_state": {"method": "r²SCAN", "program": "our DFT code", "energy_above_hull_meV_per_atom": 0, "magnetic_order": "ferromagnetic"}, "run_times": {"this_property": ["Our DFT code, r²SCAN single point with Bader charges (13 atoms, 576 k-points, spin-polarised): 65 s on 16 vCPUs (AMD EPYC)."]}}